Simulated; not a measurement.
{"formula": "Rh5Ge7", "space_group": "I4mm", "property": "barrier to an atom's migration", "of": {"atom": "Ge", "mechanism": "interstitial", "path": "the easiest"}, "method": {"name": "r²SCAN in a supercell, on paths from nudged elastic bands in the learned potential PET-MAD", "program": "The DFT code, with UPET 0.3.1 and ASE 3.30 for the paths", "known_error": ""}, "notes": ["The barrier is the least energy, above the lowest form of one isolated interstitial, at which the hops that were found join into an endless path. The energy to make the interstitial, its binding to other defects, and zero-point motion are left out.", "The supercell has 48 atoms and repeats every 10.0 Å, with the crystal's lattice held. The interstitial is neutral, since the crystal is a metal.", "The potential's own figures, the hops' lengths and the size corrections come from structures that the learned potential PET-MAD relaxed and DFT didn't. The potential was trained on r²SCAN.", "Each energy has its own size correction, for the strain between the defect and its periodic copies, which the potential finds in a cell of 288 atoms.", "An element's sites are numbered in the order in which the structure lists them.", "The search follows a limited number of forms and hops, and can miss a lower path.", "Fixed settings of the search for hops, unless a run says otherwise: BFGS relaxes the defect's forms to 0.015 eV/Å or for 150 steps, whichever comes first. Each hop is first relaxed halfway along, in up to 5 of the roomiest ways past the atoms in between. Only hops that may bear on a barrier, and a few more, get a band, by one of those ways. Another way gets one only if its middle lies below that band's top, so a lower way can be missed. A band starts with 5 to 9 images between its ends, and has springs of 1 eV/Å² and the improved tangent. FIRE moves it to 0.3 eV/Å or for 25 steps, and then, with its top image climbing and looser limits for the others, to 0.04 eV/Å or for 80 steps. A band that passes a resting place is split there. A top image that hasn't settled is then moved on its own, by BFGS. A hop is given up if its ends relax to other places, if over 0.12 eV/Å is left on its top image, or if an atom jumps over 2.2 Å between images. In a larger cell BFGS relaxes each form and saddle to 0.01 eV/Å or for 110 steps, with a saddle kept from moving along its unstable mode, or along its band if none is found. It counts as lost there if its fastest atom's distance to one of its 4 nearest neighbours changes by over 0.3 Å. Any band still running 120 minutes into the search is stopped, and so is any relaxation at 180 minutes.", "Fixed settings of the denser bands in PET-MAD: up to 12 hops that still have no saddle, and may decide the easiest path or the barrier that was asked for, get such bands from two starts, and keep the lower. Those have 7 to 35 images between their ends, whatever number the run has set, and springs of 5 eV/Å². FIRE moves them whole for up to 250 steps, and only then do their top images climb, by BFGS. They are given up 220 minutes into the search, and in this potential the search's other two limits on time are 180 minutes longer than usual.", "Fixed settings of DFT's correction of a hop: it takes up to 10 quasi-Newton steps, which start from the potential's force constants and move no atom over 0.2 Å. They end once the next is predicted to change the energy by under 0.02 eV, or 0.06 after the last that is allowed, and that change is added. A saddle whose first forces reach 0.15 eV/Å (rms) is also tested by a step off it, if any step is left."], "values": {"barrier_eV": 0.35, "path_crosses_the_crystal": "in all three directions", "hops_calculated_in_DFT": [{"between": "form C and form C", "atoms_move_by_Å": [1.57, 1.11, 0.82], "saddle_above_the_lowest_form_eV": 0.35}], "energy_above_the_lowest_form_eV": {"form A": 0.0, "form C": 0.31}, "neighbours_of_the_atom_that_moves_farthest": {"at_the_limiting_saddle": "5 Ge at 2.53 to 2.89 Å and 4 Rh at 2.55 to 2.61 Å", "nearest_other_atom_there": "Rh at 3.16 Å", "nearest_Ge_when_it_is_on_its_lattice_site": "5 at 2.90 to 3.28 Å"}, "size_correction_in_the_barrier_eV": 0.05, "by_the_learned_potential_alone": {"barrier_eV": 0.48, "energies_along_the_limiting_hop_without_size_correction_eV": [0.33, 0.35, 0.39, 0.43, 0.4, 0.35, 0.33], "limiting_hop_bows_by_Å": 0.0}}, "structure": {"cell": {"a": 8.003, "c": 6.069}, "sites": [["Rh", "2a", 0, 0, 0], ["Rh", "8d", 0.2488, 0, 0.3432], ["Ge", "2a", 0, 0, 0.6098], ["Ge", "4b", 0, 0.5, 0.0949], ["Ge", "8c", 0.2145, 0.2145, 0.0146]], "relaxed_in": "r²SCAN", "starting_structure": "a calculated one from the Alexandria database"}, "ground_state": {"method": "r²SCAN", "program": "dft", "energy_above_hull_meV_per_atom": 69, "magnetic_order": "none"}, "notes_on_the_results": {"notes": ["As the potential relaxes it, without DFT, the interstitial can rest in several forms. Form A is a pair of Ge atoms 2.88 Å apart, in place of one on a site of Ge2. Form B, which is 0.28 eV higher, is at (0.23, 0.50, 0.26), with 5 Ge at 2.45 to 2.78 Å and 4 Rh at 2.48 to 2.63 Å. Form C, which is 0.40 eV higher, is a pair of Ge atoms 2.56 Å apart, in place of one on a site of Ge3.", "On the potential's interstitial and saddle, r²SCAN found forces of 0.14 eV/Å (rms). Relaxing them in r²SCAN moved atoms by up to 0.10 Å. That took 1 step for the interstitial and 1 step for the saddle.", "Of 6 candidate hops, the potential has a finished band for each. With no correction for the cell's size, it has the limiting hop's top at 0.43 eV. The lowest hops that this calculation left to the potential are one from form A to form B, of 1.61 Å in the bc plane, with its top at 0.25 eV; one from form B to form C, in which 2 atoms move together, by 1.72 and 1.11 Å, at 0.49 eV; one from form B to form C, in which 2 atoms move, but not in step, by 1.73 and 1.57 Å, at 0.49 eV.", "Joining hops into one network in all three directions takes 0.33 eV without a size correction, by a calculation that rests partly on structures which only the potential relaxed. The barrier in three directions comes out the lower only by the two calculations' errors.", "In the supercell the potential has 0.43 eV for the saddle that limits its own easiest path, and on the same structures, with no atom moved, a second potential, PET-OMat, has 0.29 eV."]}, "run_times": {"this_property": ["The learned potential PET-MAD, relaxations and nudged elastic bands for an interstitial's hops, then single points of the smaller cell in PET-OMat (49 atoms, at least 6 paths, minima and saddles relaxed again with 289 atoms): 4.7 min on 16 vCPUs (AMD EPYC).", "The learned potential PET-MAD, finite-difference Hessian to precondition DFT's steps, 3 runs (49 atoms): 32 to 33 s each on 4 vCPUs (Intel Xeon), summing to 97 s.", "r²SCAN single point, 6 runs (49 atoms, 4×4×4 k-mesh): 1.9 to 3.5 min each on 16 vCPUs (Intel Xeon), summing to 15 min.", "Together these used 5.3 vCPU-hours."]}}